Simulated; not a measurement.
{"formula": "NaCd2GaS4", "space_group": "I-42m", "property": "band gap under pressure", "method": {"name": "r²SCAN, from cells of slightly less and more volume with the shape and atoms relaxed, at 0 K", "program": "dft", "known_error": "In our tests of r²SCAN on nine mostly stiff crystals without moments, the gap's dE/d ln V was on average 1.0 eV from the measured one and its dE/dP 7 meV per GPa, though a soft crystal's error per GPa can be many times that."}, "notes": ["The remaining notes are on the crystal's structure and ground state.", "The gap in r²SCAN is typically 20 to 30% too narrow, by our tests."], "values": {"gap_slope_with_pressure_meV_per_GPa": 51.6, "gap_slope_with_log_volume_eV": -2.5, "least_direct_gap_slope_with_log_volume_eV": -2.5, "hydrostatic_bulk_modulus_GPa": 48.5}, "structure": {"cell": {"a": 6.087, "c": 10.449}, "sites": [["Na", "2a", 0, 0, 0], ["Cd", "4d", 0, 0.5, 0.25], ["Ga", "2b", 0, 0, 0.5], ["S", "8i", 0.2201, 0.2201, 0.3792]], "relaxed_in": "r²SCAN", "starting_structure": "a calculated one from the Alexandria database"}, "ground_state": {"method": "r²SCAN", "program": "dft", "energy_above_hull_meV_per_atom": 10, "band_gap_eV": 2.21, "magnetic_order": "none"}, "notes_on_the_results": {"notes": ["With 2% less and more volume (steps of 0.02 in ln V), and the shape and atoms relaxed, the pressure changes by +0.99 and −0.95 GPa, which is a bulk modulus of 48.5 GPa. Each 1% of volume changes a by 0.09% and c by 0.82%.", "The r²SCAN gap changes by +50 meV when squeezed and by −50 meV when stretched, so dE/d ln V is −2.50 eV and dE/dP is 51.6 meV per GPa.", "The gap stays direct, so the least direct gap has nearly the same slope."]}, "run_times": {"this_property": ["r²SCAN relaxation in a fixed cell, 7 runs (8 atoms, 200 k-points): from 7 s (1 step) to 15 s (4 steps) on 4 vCPUs (AMD EPYC), summing to 70 s.", "r²SCAN single point with band energies, 3 runs (8 atoms, 75 k-points, bands at 37 k-points): 5 to 6 s each on 4 vCPUs (AMD EPYC), summing to 17 s.", "Together these used 5.8 vCPU-minutes."]}}